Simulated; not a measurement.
{"formula": "Li2Tl2Se3S", "space_group": "C2", "property": "Bader charges", "method": {"name": "r²SCAN+rVV10, with Bader's analysis of the density", "program": "our DFT code", "known_error": "In our tests on over 100 crystals, our DFT code's and VASP's mean charges of an element differed by 0.01 e in the median, and by about 0.3 e at most, in perchlorates, where our DFT code's match a calculation with all the electrons."}, "notes": ["A Bader charge is not an oxidation state: in a salt it's usually smaller, and in an alloy it also counts how the atoms share the space.", "Our own script averages the atoms' charges, and gives any maximum of the density on a bond between two like atoms of a non-metal or metalloid to those atoms.", "The values leave out spin–orbit coupling.", "The remaining notes are on the crystal's structure and ground state.", "The gap in r²SCAN+rVV10 is typically 20 to 30% too narrow, by our tests."], "structure": {"cell": {"a": 13.206, "b": 5.95, "c": 5.856, "beta": 116.01}, "sites": [["Li", "4c", 0.1175, 0, 0.8524], ["Tl", "4c", 0.1254, 0.4847, 0.3775], ["Se", "2a", 0, 0.7581, 0], ["Se", "4c", 0.2499, 0.7366, 0.7774], ["S", "2b", 0, 0.231, 0.5]], "relaxed_in": "r²SCAN+rVV10", "starting_structure": "a calculated one from the Open Quantum Materials Database"}, "values": {"mean_charges_e": {"Li": 0.88, "Tl": 0.81, "Se": -0.8, "S": -0.96}, "mean_basin_volumes_Å3": {"Li": 3.7, "Tl": 25.7, "Se": 37.8, "S": 34.5}}, "ground_state": {"method": "r²SCAN+rVV10", "program": "our DFT code", "energy_above_hull_meV_per_atom": 26, "magnetic_order": "none"}, "run_times": {"this_property": ["Our DFT code, r²SCAN+rVV10 single point with Bader charges (8 atoms, 200 k-points): 49 s on 4 vCPUs (Intel Xeon)."]}}